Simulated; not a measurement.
{"formula": "Ba5P5I3", "space_group": "C2/m", "property": "phonon spectrum", "method": {"name": "harmonic phonons by finite displacements in r²SCAN+rVV10", "program": "The DFT code for the forces and phonopy 4.13 for the interpolation, with our own scripts for the force constants and sums", "known_error": "In our tests on crystals that r²SCAN makes metals without moments, the entropy at 298 K was typically 2% from the measured one and at worst 13% too low (13 crystals), the highest optical frequency at Γ, without any longitudinal shift, typically 4% and at worst 14% (14), and the zone's boundary wasn't tested."}, "notes": ["The force constants are from frozen waves at 6 distinct wavevectors, on a superlattice that is at least 9 Å across. The softest waves were calculated again with more k-points.", "The electrons are smeared by 0.15 eV, which weakens any anomaly that comes from the Fermi surface.", "The sums over the modes are given whether or not the crystal survives to each temperature, and leave out anharmonicity, thermal expansion and the electrons' part.", "The k-points can move a metal's low modes far: in our tests a denser mesh raised one by half in one metal, and made a large imaginary one real in another.", "An instability that the Fermi surface causes between the calculated wavevectors could be missed, as could a weak one to a uniform strain.", "The Debye temperature is that of a Debye spectrum with the same mean frequency, and can lie far from the usual one, which rests on the sound waves.", "The dispersion's lines are in the reciprocal axes of the conventional cell, and run from Γ up to the wave that doubles the primitive cell. A point with * is interpolated, which is least sure for the lowest branches, and can make a real mode imaginary. On a superlattice under 10 Å across, a low mode with * can be off by half or more, as one was in our test of HfVGe.", "Wavevectors q are in the reciprocal axes of the conventional cell.", "The values leave out spin–orbit coupling."], "caution": "Some of these results are doubtful; see the notes after them.", "structure": {"cell": {"a": 42.621, "b": 4.548, "c": 9.428, "beta": 92.5}, "sites": [["Ba", "4i", 0.0413, 0, 0.3492], ["Ba", "4i", 0.0594, 0, 0.794], ["Ba", "4i", 0.2604, 0, 0.2243], ["Ba", "4i", 0.3422, 0, 0.9506], ["Ba", "4i", 0.3612, 0, 0.4155], ["P", "4i", 0.1303, 0, 0.8262], ["P", "4i", 0.1797, 0, 0.7835], ["P", "4i", 0.2093, 0, 0.9746], ["P", "4i", 0.436, 0, 0.4415], ["P", "4i", 0.4854, 0, 0.3959], ["I", "4i", 0.1245, 0, 0.2979], ["I", "4i", 0.29, 0, 0.605], ["I", "4i", 0.4494, 0, 0.932]], "relaxed_in": "r²SCAN+rVV10", "starting_structure": "a measured one from the Crystallography Open Database"}, "values": {"has_imaginary_modes": null, "highest_frequency_cm-1": 491, "optical_frequencies_at_gamma_cm-1": [4, 24, 24, 26, 27, 35, 38, 40, 44, 44, 46, 48, 51, 54, 55, 57, 60, 66, 66, 68, 70, 72, 74, 74, 77, 78, 79, 79, 79, 80, 83, 85, 87, 88, 89, 90, 92, 98, 98, 101, 103, 105, 109, 112, 121, 121, 137, 137, 144, 147, 149, 154, 158, 161, 169, 170, 172, 177, 177, 178, 179, 185, 203, 208, 211, 234, 248, 249, 369, 433, 447, 467, 471, 485, 491], "frequencies_at_zone_boundary_cm-1": {"q = (1, 0, 0)": [5, 10, 13, 14, 16, 26, 32, 33, 33, 36, 36, 36, 44, 45, 46, 51, 51, 57, 63, 63, 66, 66, 68, 68, 73, 74, 74, 74, 78, 78, 79, 79, 80, 85, 85, 87, 87, 89, 90, 92, 98, 99, 102, 103, 105, 107, 115, 117, 121, 137, 137, 144, 146, 151, 152, 160, 163, 169, 170, 171, 177, 177, 178, 179, 183, 203, 208, 211, 234, 248, 249, 369, 436, 445, 468, 469, 486, 491], "q = (0, 0, 1/2)": [7, 26, 32, 33, 33, 36, 40, 41, 44, 45, 48, 48, 49, 51, 52, 53, 56, 57, 57, 60, 62, 62, 64, 66, 66, 67, 72, 72, 73, 74, 75, 76, 81, 82, 84, 84, 84, 88, 89, 92, 94, 96, 97, 98, 99, 100, 114, 116, 127, 137, 137, 144, 147, 149, 151, 169, 169, 170, 171, 173, 176, 177, 179, 182, 185, 203, 208, 222, 238, 250, 251, 368, 434, 442, 466, 467, 485, 490], "q = (1, 0, 1/2)": [8, 19, 32, 33, 34, 35, 38, 41, 43, 46, 49, 50, 51, 51, 55, 55, 56, 57, 58, 59, 60, 61, 64, 64, 64, 68, 70, 72, 72, 74, 75, 76, 80, 84, 84, 84, 85, 86, 91, 92, 93, 96, 98, 98, 99, 100, 114, 116, 127, 137, 137, 144, 147, 148, 156, 161, 169, 170, 172, 175, 177, 180, 180, 182, 183, 203, 208, 222, 238, 250, 251, 368, 433, 442, 466, 467, 485, 490], "q = (1/2, 1/2, 0)": [10, 35, 46, 47, 48, 51, 51, 52, 54, 55, 56, 57, 59, 59, 61, 63, 63, 64, 64, 65, 67, 68, 68, 70, 76, 77, 80, 80, 81, 82, 83, 85, 86, 86, 90, 90, 92, 92, 94, 95, 96, 101, 102, 103, 105, 105, 109, 117, 119, 122, 122, 142, 143, 144, 147, 148, 161, 164, 166, 167, 167, 180, 181, 183, 183, 192, 217, 219, 226, 238, 238, 362, 422, 422, 459, 467, 484, 484], "q = (1/2, 1/2, 1/2)": [11, 33, 47, 47, 48, 48, 54, 56, 57, 58, 59, 60, 60, 61, 62, 63, 64, 64, 65, 65, 70, 70, 72, 75, 75, 76, 76, 77, 82, 83, 84, 85, 86, 86, 89, 90, 90, 92, 93, 93, 96, 96, 101, 101, 103, 104, 111, 116, 118, 121, 122, 142, 143, 143, 147, 147, 161, 164, 166, 167, 167, 180, 180, 182, 182, 192, 218, 220, 226, 238, 238, 362, 422, 422, 459, 467, 484, 484]}, "dispersion_cm-1": {"(ζ, 0, 0)": {"ζ = 0": [0, 0, 0, 4, 24, 25, 26, 27, 35, 38, 40, 44, 44, 46, 48, 51, 54, 55, 57, 60, 66, 66, 68, 70, 72, 74, 74, 77, 78, 79, 79, 79, 80, 83, 85, 87, 88, 89, 89, 92, 98, 98, 101, 103, 105, 109, 112, 121, 121, 137, 137, 144, 147, 149, 154, 158, 161, 169, 170, 172, 177, 177, 178, 179, 185, 203, 208, 211, 234, 248, 249, 369, 433, 447, 467, 471, 485, 491], "ζ = 1/2*": [4, 6, 7, 14, 19, 21, 30, 30, 35, 37, 38, 41, 44, 45, 46, 51, 52, 57, 61, 61, 66, 66, 68, 69, 72, 74, 74, 76, 78, 78, 79, 79, 80, 84, 85, 87, 88, 89, 90, 92, 98, 98, 101, 103, 105, 108, 113, 119, 121, 137, 137, 144, 147, 150, 153, 159, 162, 169, 170, 171, 177, 177, 178, 179, 184, 203, 208, 211, 234, 248, 249, 369, 434, 446, 467, 470, 486, 491], "ζ = 1": [5, 10, 13, 14, 16, 26, 32, 33, 33, 36, 36, 36, 44, 45, 46, 51, 51, 57, 63, 63, 66, 66, 68, 68, 73, 74, 74, 74, 78, 78, 79, 79, 80, 85, 85, 87, 87, 89, 90, 92, 98, 99, 102, 103, 105, 107, 115, 117, 121, 137, 137, 144, 146, 151, 152, 160, 163, 169, 170, 171, 177, 177, 178, 179, 183, 203, 208, 211, 234, 248, 249, 369, 436, 445, 468, 469, 486, 491]}, "(0, ζ, 0)": {"ζ = 0": [0, 0, 0, 4, 24, 25, 26, 27, 35, 38, 40, 44, 44, 46, 48, 51, 54, 55, 57, 60, 66, 66, 68, 70, 72, 74, 74, 77, 78, 79, 79, 79, 80, 83, 85, 87, 88, 89, 89, 92, 98, 98, 101, 103, 105, 109, 112, 121, 121, 137, 137, 144, 147, 149, 154, 158, 161, 169, 170, 172, 177, 177, 178, 179, 185, 203, 208, 211, 234, 248, 249, 369, 433, 447, 467, 471, 485, 491], "ζ = 1/2*": [11, 35, 46, 47, 48, 51, 51, 52, 55, 55, 56, 57, 59, 59, 61, 63, 63, 64, 64, 65, 67, 68, 68, 70, 76, 77, 80, 80, 81, 82, 83, 85, 86, 86, 90, 90, 92, 92, 94, 95, 96, 101, 101, 103, 105, 105, 109, 117, 119, 122, 122, 142, 143, 144, 147, 148, 161, 164, 166, 167, 167, 180, 181, 183, 183, 192, 217, 219, 226, 238, 238, 362, 422, 422, 459, 467, 484, 484], "ζ = 1": [5, 10, 13, 14, 16, 26, 32, 33, 33, 36, 36, 36, 44, 45, 46, 51, 51, 57, 63, 63, 66, 66, 68, 68, 73, 74, 74, 74, 78, 78, 79, 79, 80, 85, 85, 87, 87, 89, 90, 92, 98, 99, 102, 103, 105, 107, 115, 117, 121, 137, 137, 144, 146, 151, 152, 160, 163, 169, 170, 171, 177, 177, 178, 179, 183, 203, 208, 211, 234, 248, 249, 369, 436, 445, 468, 469, 486, 491]}, "(0, 0, ζ)": {"ζ = 0": [0, 0, 0, 4, 24, 25, 26, 27, 35, 38, 40, 44, 44, 46, 48, 51, 54, 55, 57, 60, 66, 66, 68, 70, 72, 74, 74, 77, 78, 79, 79, 79, 80, 83, 85, 87, 88, 89, 89, 92, 98, 98, 101, 103, 105, 109, 112, 121, 121, 137, 137, 144, 147, 149, 154, 158, 161, 169, 170, 172, 177, 177, 178, 179, 185, 203, 208, 211, 234, 248, 249, 369, 433, 447, 467, 471, 485, 491], "ζ = 1/4*": [6, 15, 20, 27, 31, 32, 33, 35, 37, 42, 45, 46, 46, 48, 49, 49, 51, 56, 60, 61, 62, 63, 64, 68, 70, 72, 73, 73, 75, 77, 78, 82, 82, 83, 84, 85, 88, 89, 90, 94, 95, 97, 98, 99, 99, 104, 112, 115, 126, 137, 137, 144, 147, 149, 152, 164, 169, 170, 170, 171, 177, 177, 179, 181, 183, 203, 208, 217, 236, 249, 250, 368, 433, 445, 466, 469, 485, 491], "ζ = 1/2": [7, 26, 32, 33, 33, 36, 40, 41, 44, 45, 48, 48, 49, 51, 52, 53, 56, 57, 57, 60, 62, 62, 64, 66, 66, 67, 72, 72, 73, 74, 75, 76, 81, 82, 84, 84, 84, 88, 89, 92, 94, 96, 97, 98, 99, 100, 114, 116, 127, 137, 137, 144, 147, 149, 151, 169, 169, 170, 171, 173, 176, 177, 179, 182, 185, 203, 208, 222, 238, 250, 251, 368, 434, 442, 466, 467, 485, 490]}}, "density_of_states": {"bin_width_cm-1": 25, "percent_of_modes": [2, 10, 22, 22, 7, 7, 8, 6, 3, 4, 0, 0, 0, 0, 1, 0, 1, 2, 3, 3]}, "mean_frequency_cm-1": 135, "mean_frequency_by_element_cm-1": {"Ba": 82, "P": 231, "I": 64}, "debye_temperature_of_the_mean_frequency_K": 259, "widest_gap_cm-1": 111, "branch_groups": [{"branches": 65, "range_cm-1": [0, 185], "kinetic_energy_percent": {"Ba": 46, "I": 28, "P": 27}}, {"branches": 6, "range_cm-1": [192, 251], "kinetic_energy_percent": {"P": 94}}, {"branches": 1, "range_cm-1": [362, 369], "kinetic_energy_percent": {"P": 100}}, {"branches": 2, "range_cm-1": [422, 447], "kinetic_energy_percent": {"P": 100}}, {"branches": 2, "range_cm-1": [459, 471], "kinetic_energy_percent": {"P": 100}}, {"branches": 2, "range_cm-1": [483, 491], "kinetic_energy_percent": {"P": 100}}], "zero_point_energy_meV_per_atom": 25.1, "vibrational_free_energy_meV_per_atom": {"50 K": 23, "100 K": 16, "200 K": -12, "298 K": -52, "600 K": -216, "1000 K": -493}, "vibrational_entropy_J_per_K_mol_atoms": {"50 K": 8.6, "100 K": 19.5, "200 K": 33.9, "298 K": 43.1, "600 K": 60.0, "1000 K": 72.6}, "isochoric_heat_capacity_J_per_K_mol_atoms": {"50 K": 12.3, "100 K": 18.6, "200 K": 22.4, "298 K": 23.6, "600 K": 24.6, "1000 K": 24.8}, "isochoric_specific_heat_at_298_K_J_per_g_K": 0.252, "mean_on_site_force_constant_N_per_m": {"Ba": 63, "P": 127, "I": 35}, "rms_displacement_along_one_axis_at_298_K_Å": null, "rms_displacement_along_one_axis_at_0_K_Å": null, "rms_displacement_by_axis_at_298_K_Å": null}, "ground_state": {"method": "r²SCAN+rVV10", "program": "dft", "energy_above_hull_meV_per_atom": 0, "magnetic_order": "none"}, "notes_on_the_results": {"notes": ["The mode of 4 cm⁻¹ at Γ is within the calculation's noise of zero, and so might be imaginary.", "The zone's boundary is listed only where a wave doubles the cell. The softest mode there has 75% of its kinetic energy on I and 20% on Ba. I moves furthest.", "A mode at Γ or on the zone's boundary is too soft, beside the calculation's noise, to be sure of its frequency or that it's real, so the displacements are unsettled and may be far off, and the sums at 50 to 200 K are less sure than the rest."]}, "run_times": {"this_property": ["r²SCAN+rVV10 single point, 296 runs: from 24 s (26 atoms, 80 k-points) to 9.0 min (52 atoms, 84 k-points) on 16 vCPUs, summing to 16 h.", "phonopy, phonon spectrum and thermal properties from given force constants (26 atoms): 3 s on 4 vCPUs (AMD EPYC).", "phonopy, phonon density of states from given force constants (26 atoms): 2 s on 4 vCPUs (AMD EPYC).", "phonopy, phonon dispersion from given force constants (26 atoms): 2 s on 4 vCPUs (AMD EPYC).", "Together these used 260 vCPU-hours."]}}